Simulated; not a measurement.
{"formula": "PbAlOsO6", "space_group": "P312", "property": "effective masses", "method": {"name": "r²SCAN without spin–orbit coupling or phonons, as the bare bands' conductivity masses, averaged over each edge's carriers at 300 K", "program": "The DFT code and BoltzTraP2 26.3.1", "known_error": "We have no test on magnets, whose masses depend strongly on the functional."}, "notes": ["A carrier's mass is the harmonic mean over directions.", "The distance to the next band is the least at one k-point, among the states within 0.1 eV of the edge.", "The moments are held in their order, which a real crystal may have lost at 300 K. Another order, even of nearly the same energy, can halve or double a heavy mass.", "The remaining notes are on the crystal's structure and ground state.", "With spin–orbit coupling a gap in r²SCAN is usually too narrow, so it needn't be nearer the real one than the gap without.", "The magnetic orders were compared without spin–orbit coupling, which is strong on Os, and can change which is lowest.", "r²SCAN can choose the wrong magnetic order, or give one to a crystal that really has none."], "caution": "Some of these results are doubtful; see the notes after them.", "structure": {"cell": {"a": 5.059, "c": 5.188}, "sites": [["Pb", "1a", 0, 0, 0], ["Al", "1d", "1/3", "2/3", 0.5], ["Os", "1f", "2/3", "1/3", 0.5], ["O", "6l", 0.3879, 0.0012, 0.7032]], "relaxed_in": "r²SCAN", "starting_structure": "a calculated one from the Alexandria database"}, "values": {"electron_mass_mₑ": 0.87, "electron_masses_by_direction_mₑ": {"in the ab plane": 1.6, "along c": 0.45}, "electron_density_of_states_mass_mₑ": 4.5, "effective_density_of_conduction_states_at_300_K_per_cm3": 2.4e+20, "distance_to_the_next_conduction_band_of_its_spin_eV": 0.38, "hole_mass_mₑ": 2.1, "hole_masses_by_direction_mₑ": {"in the ab plane": 1.9, "along c": 2.4}, "hole_density_of_states_mass_mₑ": 3.5, "effective_density_of_valence_states_at_300_K_per_cm3": 1.6e+20, "distance_to_the_next_valence_band_of_its_spin_eV": 0.45}, "ground_state": {"method": "r²SCAN", "program": "dft", "energy_above_hull_meV_per_atom": 33, "magnetic_order": "antiferromagnetic"}, "notes_on_the_results": {"notes": ["Spin–orbit coupling, which is left out, takes much of r²SCAN's gap, so the real masses may be far from these, and even several times lighter.", "The gap of these bands, 0.16 eV, is well under HSE06's, 0.61, but HSE06 can overstate the gaps of such compounds, so either may be the nearer.", "The real crystal may be a metal, without these band edges.", "The magnetic cell is twice as large as the crystal's primitive cell. That folds the bands, so the next band can be the same one, brought from another wavevector.", "The remaining notes are on the crystal's structure and ground state.", "Without a U, the gap in r²SCAN of a compound with moments on an open d shell can be several times too narrow."]}, "run_times": {"this_property": ["r²SCAN single point with band energies, 6 runs (18 atoms, 500 k-points, spin-polarised): from 22 s (bands at 47 k-points) to 79 s (bands at 320 k-points) on 16 vCPUs (Intel Xeon), summing to 5.0 min.", "BoltzTraP2, band interpolation and Boltzmann transport (18 atoms, 8 bands, 510 irreducible k-points): 27 s on 4 vCPUs (Intel Xeon).", "Together these used 82 vCPU-minutes."]}}